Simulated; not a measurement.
{"material": "HfN", "structure_type": "rock salt", "space_group": "Fm-3m (225)", "method": "Plane-wave PAW DFT, on a perfect, fully ordered crystal. r²SCAN, PBEsol and RPBE each relaxed it at 0 K within its space group, and searched its primitive cell for a lower electronic or magnetic state. Each keeps its own lattice. The main method is r²SCAN, whose lattice and moments any further method takes, with no such search. Spin–orbit coupling is left out unless it's named. Each film or square line is a flawless single crystal at 295 K, with the bulk's bands, and with walls that are assumed to scatter every electron diffusely. Grain boundaries, liners, surface states and confinement are left out, so the narrowest widths only show that model's limit. It's solved in the relaxation-time approximation, in which each state takes the transport time of the nearest patch of the Fermi surface in the bulk's full Boltzmann solution for scattering by phonons. A mean is over 192 evenly spread orientations, as for long grains in series.", "lab_check": "This model passed its lab check on elemental metals' films. With diffuse faces the main method differed from 16 measured rises in resistivity of thin single-crystal films, of 6 elemental metals and nearly all from one laboratory, by 39% on average (12 too low), where our limit for passing is 50%, and gave about half of the one magnet's. It differed from 12 less certain values by a factor of 1.5 on average. An earlier study of this model missed a stricter limit on more films. Lines are unchecked. No compound has a firm check.", "conventional_cell_by_method": {"r²SCAN": {"a_A": 4.5253}, "PBEsol": {"a_A": 4.5019}, "RPBE": {"a_A": 4.5746}}, "primitive_cell_in_r²SCAN": {"vectors_A": [[0.0, 2.2627, 2.2627], [2.2627, 0.0, 2.2627], [2.2627, 2.2627, 0.0]], "fractional_sites": [["Hf", 0.0, 0.0, 0.0], ["N", 0.5, 0.5, 0.5]]}, "doubts": ["Some of these results are doubtful; see the notes after them."], "largest_difference_from_a_fuller_solution_on_the_Cartesian_axes_at_5_to_20_nm_percent": {"r²SCAN": 1.0, "PBEsol": 1.0, "RPBE": 1.0, "r²SCAN with spin–orbit coupling": 1.0}, "widths_nm": [2, 3, 4, 5, 7, 10, 15, 20, 30, 50], "mean_resistivity_uohm_cm": {"r²SCAN": {"bulk": 15.3, "film": [31.1, 26.0, 23.3, 21.7, 19.8, 18.3, 17.3, 16.7, 16.2, 15.9], "line": [48.3, 37.0, 31.4, 28.0, 24.2, 21.3, 19.2, 18.1, 17.2, 16.4]}, "PBEsol": {"bulk": 10.7, "film": [26.0, 21.2, 18.6, 17.1, 15.2, 13.8, 12.7, 12.2, 11.6, 11.3], "line": [43.4, 32.4, 26.8, 23.5, 19.7, 16.8, 14.6, 13.6, 12.6, 11.8]}, "RPBE": {"bulk": 14.0, "film": [30.1, 24.9, 22.2, 20.5, 18.5, 17.1, 15.9, 15.4, 14.9, 14.5], "line": [47.9, 36.4, 30.5, 27.1, 23.1, 20.1, 17.9, 16.8, 15.8, 15.0]}, "r²SCAN with spin–orbit coupling": {"bulk": 16.1, "film": [32.5, 27.1, 24.3, 22.6, 20.7, 19.2, 18.1, 17.6, 17.0, 16.7], "line": [50.1, 38.5, 32.7, 29.2, 25.2, 22.3, 20.1, 19.0, 18.0, 17.2]}}, "least_and_most_of_the_orientations_tried_in_r²SCAN_uohm_cm": {"film": {"5 nm": [20.3, 23.3], "10 nm": [17.8, 19.0], "20 nm": [16.5, 17.0]}, "line": {"5 nm": [25.7, 29.7], "10 nm": [20.3, 21.9], "20 nm": [17.7, 18.4]}}, "by_top_face_in_r²SCAN_uohm_cm": {"(001), with the current along [110]": {"film": {"5 nm": 20.3, "10 nm": 17.8, "20 nm": 16.5}, "line": {"5 nm": 28.2, "10 nm": 21.4, "20 nm": 18.2}}, "(001), with the current at right angles to [110]": {"film": {"5 nm": 20.3, "10 nm": 17.8, "20 nm": 16.5}, "line": {"5 nm": 28.2, "10 nm": 21.4, "20 nm": 18.2}}, "(110), with the current along [1-10]": {"film": {"5 nm": 23.3, "10 nm": 19.0, "20 nm": 17.0}, "line": {"5 nm": 28.2, "10 nm": 21.4, "20 nm": 18.2}}, "(110), with the current at right angles to [1-10]": {"film": {"5 nm": 20.8, "10 nm": 18.0, "20 nm": 16.6}, "line": {"5 nm": 25.7, "10 nm": 20.4, "20 nm": 17.8}}, "(111), with the current along [10-1]": {"film": {"5 nm": 22.3, "10 nm": 18.6, "20 nm": 16.8}, "line": {"5 nm": 28.3, "10 nm": 21.4, "20 nm": 18.2}}, "(111), with the current at right angles to [10-1]": {"film": {"5 nm": 22.3, "10 nm": 18.6, "20 nm": 16.8}, "line": {"5 nm": 28.5, "10 nm": 21.5, "20 nm": 18.2}}}, "mean_resistivity_of_a_10_nm_line": {"range_across_methods_as_percent_of_their_mean": 27.0, "over_copper's_in_the_same_functional": {"r²SCAN": 2.62, "PBEsol": 2.09, "RPBE": 2.32, "r²SCAN with spin–orbit coupling": 2.74}}, "mean_resistivity_of_a_5_nm_line": {"range_across_methods_as_percent_of_their_mean": 21.0, "over_copper's_in_the_same_functional": {"r²SCAN": 1.93, "PBEsol": 1.64, "RPBE": 1.75, "r²SCAN with spin–orbit coupling": 2.01}}, "notes_on_the_results": {"doubts": ["In RPBE the program warned that its phonons hadn't converged with their meshes."]}, "run_times": ["r²SCAN relaxation of the crystal, with a search for lower electronic states, in the DFT code (2 atoms): 30 s on 16 vCPUs (AMD EPYC).", "PBEsol relaxation of the crystal, with a search for lower electronic states, in the DFT code (2 atoms): 11 s on 32 vCPUs (AMD EPYC).", "RPBE relaxation of the crystal, with a search for lower electronic states, in the DFT code (2 atoms): 20 s on 32 vCPUs (AMD EPYC).", "r²SCAN phonons and phonon-limited resistivity, in the DFT code (2 atoms): 163 s on 32 vCPUs (AMD EPYC).", "PBEsol phonons and phonon-limited resistivity, in the DFT code (2 atoms): 98 s on 32 vCPUs (AMD EPYC).", "RPBE phonons and phonon-limited resistivity, in the DFT code (2 atoms): 69 s on 32 vCPUs (AMD EPYC).", "r²SCAN with spin–orbit coupling phonons and phonon-limited resistivity, in the DFT code (2 atoms): 640 s on 32 vCPUs (AMD EPYC)."]}